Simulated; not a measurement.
{"material": "amorphous Si₄₁Na₃₂Al₂₇ oxide", "family": "silicate glasses and oxynitrides", "design": {"base": "Si", "second": "Al", "second_percent": 27, "third": "Na", "third_percent": 32, "fourth": null, "fourth_percent": 0, "nitrogen": 0}, "nominal_atomic_percent": {"Al": 11.32, "Na": 13.42, "O": 58.07, "Si": 17.19}, "method": "The learned potential PET-MAD-S 1.6 cooled 6 melts of about 99 atoms (starting temperature 4100 to 4400 K) at 90 to 96 K/ps, with its pressure corrected to DFT's, to 45% of their starting temperature, and then to 300 K in a few ps. r²SCAN+rVV10 then relaxed each glass's atoms and volume at 0 K. Springs kept the hot anions from pairing. So fast a quench leaves more disorder than a real glass has, and the composition may really crystallise or unmix. VASP then calculated the cells in r²SCAN+rVV10 at one k-point, without spin. A cell counts as relaxed if no force is over 0.15 eV/Å. A learned potential proposes how the ions follow a strain or a field, and directions in which it slides are pinned. That can leave one cell's modulus a fifth too high. The moduli are Voigt's averages, an upper bound. Neighbours are counted within 1.32 times the cation's usual distance to its three nearest anions, and their means are over the cations. The mean bond length averages each kind of bond's median. The formation energy is from the elements' crystals and molecules, whose runs had their own cutoff and k-meshes, with no correction. The electrons' responses are plain r²SCAN's. The spectrum is of independent electrons on a finer mesh, with the empty bands raised by HSE06's shift. Tauc's line is fitted where α is 30,000 to 200,000 per cm, and no gap is given where it ends well below the cells' lowest transitions. The index is at 633 nm, from ε∞ in a finite field, with that spectrum's dispersion.", "check_against_measurements": {"summary": "Against measurements on dense films and bulk glasses of oxides and oxynitrides, this method's mean error, and its root-mean-square error in a change, were: density 1% low and 5% (45 cases); Young's modulus 18% low and 21% (29 cases); index 1% high and 3% (34 cases); dielectric constant κ 3% low and 37% (76 cases); Tauc gap 13% low and 23% (31 cases, and 1 with no value). Over amorphous materials of all sorts, they were 1% high and 2% for 50 bond lengths, and 1% high and 13% for 53 coordination numbers. No formation energy or thermal conductivity was compared.", "properties": {"density": {"bar": "met", "least_change_taken_as_resolved": "12%"}, "Young's modulus": {"bar": "missed, with an error in a change of 21% (23% among films), against a bar of 11% and 64% for predicting no change", "least_change_taken_as_resolved": "26%"}, "refractive index": {"bar": "missed, with an error in a change of 4.1% among films, against a bar of 3.5% and 19% for predicting no change", "least_change_taken_as_resolved": "7%"}, "dielectric constant κ": {"bar": "missed, with an error in a change of 37% (45% among films), against a bar of 15% and 90% for predicting no change", "least_change_taken_as_resolved": "45%"}, "Tauc gap": {"bar": "missed, with an error in a change of 23%, against a bar of 9% and 39% for predicting no change", "least_change_taken_as_resolved": "26%"}, "mean bond length": {"bar": "missed, with an error in a change of 2.7% among films, against a bar of 2% and 22% for predicting no change", "least_change_taken_as_resolved": "4%"}, "mean coordination number": {"bar": "missed, with an error in a change of 13% (15% among films), against a bar of 10% and 69% for predicting no change", "least_change_taken_as_resolved": "17%"}}}, "density_g_per_cm3": {"mean": 2.404, "standard_error": 0.037, "cells": 6}, "youngs_modulus_gpa": {"mean": 53.28, "standard_error": 5.475, "cells": 6}, "refractive_index": {"mean": 1.511, "standard_error": 0.007, "cells": 4}, "static_dielectric_constant": {"mean": 6.208, "standard_error": 0.156, "cells": 4}, "tauc_gap_ev": {"mean": 5.718, "standard_error": 0.135, "cells": 4}, "mean_coordination": {"mean": 4.383, "standard_error": 0.031, "cells": 6}, "mean_bond_length_angstrom": {"mean": 1.966, "standard_error": 0.008, "cells": 6}, "formation_energy_ev_per_atom": {"mean": -2.884, "standard_error": 0.007, "cells": 6}, "reuss_lower_bound_on_youngs_modulus_gpa": 44.146, "neighbours": {"Al": {"O": {"number": 4.09, "median_distance_angstrom": 1.759}}, "Na": {"O": {"number": 5.127, "median_distance_angstrom": 2.446}}, "O": {"Al": {"number": 0.797, "median_distance_angstrom": 1.759}, "Na": {"number": 1.177, "median_distance_angstrom": 2.446}, "Si": {"number": 1.186, "median_distance_angstrom": 1.627}}, "Si": {"O": {"number": 4.0, "median_distance_angstrom": 1.627}}}, "spectrum": {"note": "Near and below the gap it includes the defect states that so fast a quench leaves.", "photon_energy_ev": [4.7, 5.2, 5.7, 6.2, 6.7, 7.2, 7.7, 8.2, 8.7], "epsilon_2": [0.0, 0.004, 0.015, 0.049, 0.13, 0.251, 0.436, 0.591, 0.744]}, "notes_on_the_results": {"remarks": ["HSE06's highest filled and lowest empty levels at Γ, which may be a defect's, lie 5.18, 5.23, 5.14, 5.24 eV apart in the cells. It puts the six levels on each side of the gap 1.09 eV further apart, on average, than r²SCAN does.", "Tauc's line is fitted to the cells' mean r²SCAN spectrum of independent electrons, raised by that much, where α is 30,000 to 200,000 cm⁻¹. α first reaches 10,000 cm⁻¹ at 6.25 eV and 100,000 cm⁻¹ at 7.75 eV.", "The cells' own indices are 1.521, 1.492, 1.515, 1.517, and those cells' mean density is 2.452 g/cm³."]}, "run_times": ["melt and quench on the learned potential PET-MAD-S 1.6 (with VASP's single points, to correct its pressure), 6 runs (98 to 102 atoms): 5,783 to 8,657 s each on 4 vCPUs (AMD EPYC).", "r²SCAN+rVV10 relaxation in VASP, 6 runs (98 to 102 atoms): 360 to 1,226 s each on 16 vCPUs (AMD EPYC, Intel Xeon).", "r²SCAN response to a field in VASP, 4 runs (98 to 102 atoms): 1,156 to 1,472 s each on 16 vCPUs (AMD EPYC).", "r²SCAN+rVV10 force constants in VASP, 4 runs (98 to 102 atoms): 811 to 1,302 s each on 16 vCPUs (AMD EPYC).", "r²SCAN+rVV10 elastic constants in VASP, 6 runs (98 to 102 atoms): 1,488 to 2,613 s each on 16 vCPUs (AMD EPYC, Intel Xeon).", "HSE06 levels in VASP, 4 runs (98 to 102 atoms): 139 to 195 s each on 16 vCPUs (AMD EPYC, Intel Xeon).", "r²SCAN optical spectrum in VASP, 4 runs (98 to 102 atoms): 552 to 976 s each on 16 vCPUs (AMD EPYC, Intel Xeon)."]}